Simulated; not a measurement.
{"formula": "K6BrF5", "space_group": "C2/m", "property": "band gap", "method": {"name": "HSE06, without phonons or spin–orbit coupling, but for the values that name the coupling", "program": "dft"}, "notes": ["The change that spin–orbit coupling makes to the gap is from HSE06 made self-consistent with it."], "values": {"band_gap_eV": 6.54, "gap_type": "direct", "valence_top_at": "Γ", "conduction_bottom_at": "Γ", "least_direct_gap_eV": 6.54, "band_gap_with_spin_orbit_eV": 6.43, "least_direct_gap_with_spin_orbit_eV": 6.43}, "structure": {"cell": {"a": 6.871, "b": 11.816, "c": 6.814, "beta": 110.07}, "sites": [["K", "4i", 0.2701, 0, 0.7207], ["K", "8j", 0.2208, 0.3137, 0.7427], ["Br", "2a", 0, 0, 0], ["F", "2d", 0, 0.5, 0.5], ["F", "4g", 0, 0.3312, 0], ["F", "4h", 0, 0.1623, 0.5]], "relaxed_in": "r²SCAN", "starting_structure": "a calculated one from the Alexandria database"}, "ground_state": {"method": "r²SCAN", "program": "dft", "energy_above_hull_meV_per_atom": 63, "band_gap_eV": 5.75, "magnetic_order": "none"}, "notes_on_the_results": {"on_the_method": {"known_error": "In our tests on 19 halides to which it gave over 6 eV, HSE06 was 2 eV narrower than the measured gap on average."}}, "run_times": {"this_property": ["HSE06 single point with band energies (12 atoms, 3×3×3 k-mesh, bands at 5 k-points): 8 s on 16 vCPUs (AMD EPYC).", "r²SCAN+SOC single point with band energies (12 atoms, 3×3×3 k-mesh, with a search for the band edges over many further k-points): 13 s on 16 vCPUs (Intel Xeon).", "HSE06+SOC single point (12 atoms, 3×3×3 k-mesh): 81 s on 16 vCPUs (Intel Xeon).", "Together these used 27 vCPU-minutes."]}}